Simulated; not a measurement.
{"material": "amorphous Zr₅₅Ta₂₅Si₂₀", "nominal_atomic_percent": {"Si": 20.0, "Ta": 25.0, "Zr": 55.0}, "how_its_cells_were_made": "The learned potential PET-MAD-S 1.6 cooled 6 melts of about 100 atoms (starting temperature 2700 to 3000 K) at 30 to 33 K/ps, with its pressure corrected to DFT's, to 45% of their starting temperature, and then to 300 K in a few ps. VASP, in r²SCAN at one k-point, without spin, then relaxed each glass's atoms and volume at 0 K. So fast a quench leaves more disorder than a real glass has, and the composition may really crystallise or unmix.", "cells": 6, "density": {"method": "The volume that VASP's r²SCAN gave after the learned potential's quench.", "known_error": "Against 31 measured amorphous metals it was 3% high on average, and its root-mean-square error in a change was 9%.", "g_per_cm3": 8.34}, "resistivity": {"method": "Calculated by the Kubo–Greenwood formula, in r²SCAN without spin, by our plane-wave PAW DFT code, at 500 eV on a shifted 3×3×3 mesh. The formula's delta function is broadened to a half-width of 0.1 eV at 1/e of its height. The cells' conductivities are averaged over the axes and then over the cells. The structure is VASP's relaxed one, with no thermal motion, so the temperature enters only by the Fermi function. Spin–orbit coupling, localisation beyond the cell, and a real sample's impurities, voids and surfaces are left out.", "known_error": "It narrowly missed our bar on 93 measured amorphous metals with under 40% of Mn, Fe and Co. It was about 10% low on average, and the root-mean-square error of the logarithm was 26% (32% among films), against 53% for one constant. By a split made afterwards, the 71 that are based on transition metals give 21% against 28%, with 83% of clearly different pairs in the right order, where our bar is 85%. All ten that measure over 300 µΩ cm came out at 0.4 to 0.7 of that. Only one of the 93 held nitrogen, and none was a boride or phosphide of an early transition metal.", "numerical_tests": "In tests on other cells, a 4×4×4 mesh moved seven resistivities by −2 to +7%. In PBEsol, 200 atoms moved three glasses' by about 1%, and raised a better conductor's by 19%. Our own sum on VASP's matrix elements agreed within 3% in three cells, in r²SCAN and PBEsol.", "cautions": ["Some of these results are doubtful; see the notes after them."], "at_300_k_microohm_cm": 182.0, "its_standard_error_over_the_cells": 4.0, "by_cell_microohm_cm": {"1": 186.0, "2": 174.0, "3": 182.0, "4": 185.0, "5": 195.0, "6": 171.0}, "at_other_broadenings_microohm_cm": {"0.05 eV": 189.0, "0.2 eV": 175.0, "0.4 eV": 166.0}, "notes_on_the_results": {"cautions": ["In cells 5 and 6, the program found no broadening at which the conductivity is level at 300 K.", "Among the checked alloys that were calculated at 100 to 200 µΩ cm, one constant did as well as this method (22%), so a small difference from another such alloy may not be real."]}}, "thermal_conductivity": {"method": "The electrons' part is from the same Kubo–Greenwood sums, in r²SCAN without spin, by our plane-wave PAW DFT code. The vibrations' part is by the harmonic theory of Allen and Feldman, in r²SCAN without spin, by our plane-wave PAW DFT code. That relaxed the atoms of cells 1 and 2 again, and found the force constants by perturbation theory, at 500 eV and Γ with the levels smeared by 0.2 eV. They were interpolated to 4×4×4 wavevectors, and the theory's delta function was given a standard deviation of 0.48 to 0.51 meV. The structure is frozen at every temperature. Anharmonicity and the long free paths of sound waves are left out.", "known_error": "It failed our check on 17 totals from laboratories, with a root-mean-square error of the logarithm of 44%, against 42% for a guess from one resistivity for all. Without one paper's three Fe–Sn films, whose values are indirect, those are 27 and 39%. By a split made afterwards, the seven non-magnetic ones, all bulk glasses of Zr or Pd, give 9 and 15%, but are too few to judge by. The electrons' part has the resistivity's error. In five non-magnetic glasses the vibrations' part was 0.4 to 0.8 of what the measured total leaves after the Wiedemann–Franz law. Only room temperature was compared.", "cautions": ["Some of these results are doubtful; see the notes after them."], "total_at_300_k_w_per_m_k": 4.59, "electrons_part_at_300_k_w_per_m_k": 4.11, "their_lorenz_number_v2_per_k2": 2.49e-08, "vibrations_part_at_300_k_w_per_m_k": 0.47, "total_by_temperature_w_per_m_k": {"100 K": 1.73, "150 K": 2.46, "200 K": 3.17, "250 K": 3.87, "300 K": 4.59, "400 K": 6.02, "500 K": 7.47, "600 K": 8.94}, "notes_on_the_results": {"cautions": ["In cell 2, some interpolated modes away from Γ are imaginary, and are left out."]}}, "thermopower": {"method": "The same Kubo–Greenwood sums, in r²SCAN without spin, by our plane-wave PAW DFT code.", "known_error": "It isn't converged in the mesh or the broadening, and halving or doubling that flipped its sign in about a third of 270 alloys. In three papers' nine glasses, eight of them based on Ca or Ga, its sign was right, and its root-mean-square error was 4 µV/K, against 6 for guessing zero. It didn't follow their changes with composition.", "at_300_k_microvolt_per_k": 0.5, "its_standard_error_over_the_cells": 1.0, "at_other_broadenings_microvolt_per_k": {"0.05 eV": -2.8, "0.2 eV": 1.4}}, "density_of_states": {"method": "Our sums over the same levels, in r²SCAN without spin, by our plane-wave PAW DFT code, each broadened by exp(−x²/s²) with s = 0.15 eV, and counting both spins.", "known_error": "It wasn't checked against measurements. A measured Sommerfeld coefficient is larger than the bare one, by the electrons' coupling to vibrations and spins.", "at_the_fermi_level_per_ev_and_atom": 0.82, "bare_sommerfeld_coefficient_mj_per_k2_and_mole_of_atoms": 1.9, "by_depth_below_the_fermi_level_per_ev_and_atom": {"0.5 eV": 1.04, "1 eV": 1.13, "1.5 eV": 1.06, "2 eV": 0.93, "2.5 eV": 0.77, "3 eV": 0.65, "3.5 eV": 0.54, "4 eV": 0.44, "4.5 eV": 0.37, "5 eV": 0.24, "5.5 eV": 0.11, "6 eV": 0.01, "6.5 eV": 0.0, "7 eV": 0.0, "7.5 eV": 0.08, "8 eV": 0.22}}, "thermodynamics": {"method": "Our harmonic sums over the modes of cells 1 and 2, in r²SCAN without spin, by our plane-wave PAW DFT code, at constant volume and with no part for electrons or spins.", "known_error": "They weren't checked against measurements. They leave out anharmonicity, expansion, the glass transition and the configurational entropy.", "heat_capacity_j_per_g_k": {"100 K": 0.159, "150 K": 0.196, "200 K": 0.215, "250 K": 0.225, "300 K": 0.231, "400 K": 0.238, "500 K": 0.241, "600 K": 0.243}, "vibrational_entropy_at_300_k_j_per_k_and_mole_of_atoms": 34.9, "zero_point_energy_mev_per_atom": 31.1}, "run_times": ["r²SCAN ground state and Kubo–Greenwood sums in our DFT code, 6 runs (98 to 102 atoms): 289 to 337 s each on 16 vCPUs (AMD EPYC).", "r²SCAN relaxation, perturbation theory and Allen–Feldman sums in our DFT code, 2 runs (98 to 102 atoms): 2,770 to 2,908 s each on 16 vCPUs (AMD EPYC)."]}